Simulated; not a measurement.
{"formula": "Ti2Pt9Au", "space_group": "P4/mmm", "property": "Bader charges", "method": {"name": "r²SCAN, with Bader's analysis of the density", "program": "our DFT code", "known_error": "In our tests on over 100 crystals, our DFT code's and VASP's mean charges of an element differed by 0.01 e in the median, and by about 0.3 e at most, in perchlorates, where our DFT code's match a calculation with all the electrons."}, "notes": ["Sites are numbered by element in the order of the structure's list, and are given only where an element's atoms differ by 0.05 e or more.", "A Bader charge is not an oxidation state: in a salt it's usually smaller, and in an alloy it also counts how the atoms share the space.", "Our own script averages the atoms' charges, and gives any maximum of the density on a bond between two like atoms of a non-metal or metalloid to those atoms.", "Electrons between the atoms, as in an electride, count as an atom's unless the density has a maximum there.", "The values leave out spin–orbit coupling."], "values": {"mean_charges_e": {"Ti": 1.7, "Pt": -0.38, "Au": -0.01}, "charges_of_unlike_sites_e": {"Pt1": -0.09, "Pt2": -0.51, "Pt3": -0.48, "Pt4": -0.33}, "mean_basin_volumes_Å3": {"Ti": 8.7, "Pt": 16.7, "Au": 16.1}}, "structure": {"cell": {"a": 3.928, "c": 11.909}, "sites": [["Ti", "2g", 0, 0, 0.3292], ["Pt", "1c", 0.5, 0.5, 0], ["Pt", "2e", 0, 0.5, 0.5], ["Pt", "2h", 0.5, 0.5, 0.3384], ["Pt", "4i", 0, 0.5, 0.1776], ["Au", "1a", 0, 0, 0]], "relaxed_in": "r²SCAN", "starting_structure": "a calculated one from the Alexandria database"}, "ground_state": {"method": "r²SCAN", "program": "our DFT code", "energy_above_hull_meV_per_atom": 1, "magnetic_order": "none"}, "run_times": {"this_property": ["Our DFT code, r²SCAN single point with Bader charges (12 atoms, 486 k-points): 50 s on 4 vCPUs (Intel Xeon)."]}}